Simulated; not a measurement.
{"formula": "BaMgGe", "space_group": "P6_3/mmc", "property": "band gap", "method": {"name": "HSE06, without phonons or spin–orbit coupling, but for the values that name the coupling", "program": "dft", "known_error": "In our tests on 27 semiconductors to which it gave under 1 eV, HSE06 missed the measured gap by 0.2 eV on average."}, "notes": ["The change that spin–orbit coupling makes to the gap is from HSE06 made self-consistent with it.", "In our tests on 16 gaps under 4 eV, HSE06 with the coupling was 0.2 eV narrower than measured on average, and it can be 1 eV narrower in an ionic crystal."], "caution": "Some of these results are doubtful; see the notes after them.", "structure": {"cell": {"a": 4.722, "c": 9.612}, "sites": [["Ba", "2a", 0, 0, 0], ["Mg", "2c", "1/3", "2/3", 0.25], ["Ge", "2d", "1/3", "2/3", 0.75]], "relaxed_in": "r²SCAN", "starting_structure": "a calculated one from the Alexandria database"}, "values": {"band_gap_eV": 0.25, "gap_type": "direct", "valence_top_at": "Γ", "conduction_bottom_at": "Γ", "least_direct_gap_eV": 0.25, "band_gap_with_spin_orbit_eV": 0.19, "least_direct_gap_with_spin_orbit_eV": 0.19}, "ground_state": {"method": "r²SCAN", "program": "dft", "energy_above_hull_meV_per_atom": 89, "band_gap_eV": 0.16, "magnetic_order": "none"}, "notes_on_the_results": {"notes": ["The conduction bands are as low at M, to within 0.01 eV.", "In so narrow a gap the coupling may have inverted the bands, which this calculation doesn't check.", "The remaining notes are on the crystal's structure and ground state.", "The crystal lies 89 meV per atom above another structure of this formula, a measured one (COD 9008328) in space group P4/nmm."]}, "run_times": {"this_property": ["HSE06 single point with band energies, 3 runs (6 atoms, 108 k-points): from 10 s (bands at 3 k-points) to 12 s (bands at 2 k-points) on 16 vCPUs (AMD EPYC), summing to 32 s.", "r²SCAN+SOC single point with band energies (6 atoms, 81 k-points, with a search for the band edges over many further k-points): 4 s on 16 vCPUs (AMD EPYC).", "HSE06+SOC single point (6 atoms, 108 k-points): 2.9 min on 16 vCPUs (Intel Xeon).", "HSE06+SOC single point with band energies, 2 runs (6 atoms, 108 k-points, bands at 3 k-points): 75 to 78 s each on 16 vCPUs (AMD EPYC).", "Together these used 97 vCPU-minutes."]}}